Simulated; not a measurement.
{"fragment": "Ru(C6H6)(chd)", "formula": "RuC12H14", "covered_by": "CH3CH(CH2)CH3*, 3 in the cell, or 1.9 a nm²", "abbreviations": {"CH3CH(CH2)CH3": "isobutyl, C4H9", "chd": "1,3-cyclohexadiene, C6H8", "C6H6": "benzene, C6H6"}, "face": "RuAl(100)", "about": "Part of a network of reactions for the thermal atomic layer deposition of RuAl on itself. The slab was cut from the crystal at rev-vdW-DF2's lattice (a = 2.993 Å), and is 8.8 Å thick, with its lowest 57% of atoms held and Al outermost. In rev-vdW-DF2 it had the lowest surface energy of 8 endings of 5 low-index faces that aren't polar, each in its smallest cell, at chemical potentials midway between those of the film's equilibria with its two neighbouring solids. In rev-vdW-DF2's tests of this slab with Cl, CO and an adatom, a finer k-mesh than the energies' moved an energy of adsorption by up to 0.02 eV (0.9%), a wider cell (where the site was the same) by 0.02 eV (0.9%), and more held layers by 0.02 eV (1.2%), where the percentages are of those energies' mean size.", "method": "Plane-wave PAW DFT in our DFT code. rev-vdW-DF2 made the structures and vibrations, from starts that learned potentials proposed, and r²SCAN+rVV10, optB88-vdW and RPBE are single points on those structures. optB88-vdW is close kin to rev-vdW-DF2, so their agreement shows little. RPBE has no dispersion, so it binds large fragments too weakly, to the slab and to each other. A star marks what is adsorbed. Energies are electronic, with no zero-point energy unless they say so. PET-MAD ran with D3 dispersion. The slab is Al72Ru54, with its lowest 72 atoms held, in a cell of 1.61 nm² by 32.5 Å, with a dipole correction. Its k-mesh is 2×2 shifted for structures and 3×3 for energies, which are extrapolated from a Gaussian smearing of 0.2 eV. Each energy had a search for lower electronic states. rev-vdW-DF2's also tested for a magnet, and the other methods have spin only where it found one. In a bond or a structure the slab's atoms are marked (s) and the layer's (l), and z is from the slab's highest atom under the layer alone. Atoms count as bonded within 1.22 times the sum of their covalent radii plus 0.1 Å, and hollows of different stacking aren't told apart. Wavenumbers are with the slab held still, so by the reduced mass the stretch of a bond to one of its atoms is too low, by up to about half where that atom is much the lighter. The layer is held still too, so the stretch of a heavy atom's bond to one of its light atoms can be several times too low. The layer's copies are spectators, and whatever the equation names is added to them. Every structure has that same count, which stay whole on the slab but are arranged anew, and its energy is taken against the layer alone, as its own search arranged it, which needn't be the lowest way. What is added can squeeze the spectators into the rest of a small cell, which can cost more than on a wide face at this coverage. Only a metal atom that is added, bare or in a complex, may bond to spectators, and not if one of its ligands is their like. Any other bond to one counts as another species, and so as another step. Whether such a layer would form, or last at a process's temperature, isn't tested here.", "the_layer_alone_in_rev-vdW-DF2": {"copies_by_their_bonds": {"C to 1 Al": 3}}, "known_errors": ["Against 9 binding energies of H, O and small molecules on Ru, Rh and Ir, derived from measurements, the mean absolute error was 0.33 eV (29% of the mean size) in rev-vdW-DF2, 0.49 (43%) in r²SCAN+rVV10, 0.33 (29%) in optB88-vdW and 0.29 (25%) in RPBE. In rev-vdW-DF2, all of them were too strong. RPBE's error is mostly that of NH₃ and two alkanes, which it binds too weakly or not at all. In rev-vdW-DF2, 7 differences between them of over 0.2 eV (0.61 on average) were 25% off, and 100% had the right sign. So rev-vdW-DF2 missed our pass mark (0.2 eV and 25%, with differences under 50% off and 85% right in sign). Trends between faces are barely tested. No measured case had a halogen, a precursor or a large ligand, or was on Mo or a compound.", "In all 26 whole reactions that were checked against tabulated enthalpies (of metal halides, carbonyls and RuO₄), all four methods put the way from the gaseous precursor to the film too far uphill, by a mean 1.6 to 1.9 eV a molecule (47% to 57% of the mean size). Their spread doesn't show this error, and how it's shared among the steps is unknown.", "That check is of clean faces. Among spectators only two values were checked, water's binding among O on Ru and CO's barrier to burning among O on Rh (with 0.44 of a layer, against the measured 0.5), and the mean absolute error was 0.18 eV (20% of the mean size) in rev-vdW-DF2, 0.33 (37%) in r²SCAN+rVV10, 0.18 (21%) in optB88-vdW and 0.27 (30%) in RPBE. These are too few for a pass.", "A lower arrangement may exist. A fragment that is no step's reactant has seldom had such a start.", "Of 161 random states and tops on covered faces, a search twice as long from another seed found one lower by over 0.1 eV for 29 (18%), by 1.12 eV at most, and only a higher one for 25. It found one for 1 of the 2 that had none.", "In 14 random cases with no spin in the narrower cells, VASP's r²SCAN+rVV10 gave the saddles' heights over their two ends within 0.008 eV of this program's on average (1.0% of their mean size), and 0.04 eV at worst."], "search": "The learned potential PET-MAD relaxed 56 starts, and then 32 changes to the lowest. The starts brought the free molecule down onto the layer or into a hole in it, or took its poses from the clean face, so a lower form may lie behind a barrier. Another learned potential relaxed the lowest again. DFT relaxed 5 of the proposed structures.", "reaction": "Ru(C6H6)(chd)(g) → Ru(C6H6)(chd)*", "its_energy_eV": {"covered": {"rev-vdW-DF2": -0.78, "optB88-vdW": -0.98, "signs": "differ, but only by RPBE's"}, "clean": {"rev-vdW-DF2": -0.63, "r²SCAN+rVV10": -0.68, "optB88-vdW": -0.75, "RPBE": 0.21}}, "rise_from_the_clean_face_eV": {"rev-vdW-DF2": -0.15, "optB88-vdW": -0.23, "signs": "differ, but only by RPBE's"}, "in_rev-vdW-DF2": {"bonded": "C to 1 Al (×3)", "bonded_on_the_clean_face": "no bond to the slab", "bonds_to_the_slab_Å": {"C16–Al(s)": [2.12], "C20–Al(s)": [2.23], "C26–Al(s)": [2.15]}, "own_bonds_Å": {"Ru1–C2": 2.14, "Ru1–C4": 2.12, "C2–C4": 1.42, "Ru1–C6": 2.11, "C4–C6": 1.45, "C6–C8": 1.52, "C8–C11": 1.54, "Ru1–C14": 2.13, "C2–C14": 1.44, "C11–C14": 1.52, "Ru1–C18": 2.08, "C16–C18": 1.47, "Ru1–C20": 2.3, "C18–C20": 1.48, "Ru1–C22": 2.2, "C20–C22": 1.49, "Ru1–C24": 2.28, "C22–C24": 1.42, "C16–C26": 1.57, "C24–C26": 1.48}, "bader_charge_e": -1.48, "bader_charges_e": {"Ru1": 0.65, "C2": -0.11, "C4": -0.1, "C6": -0.09, "C8": 0.05, "C11": 0.06, "C14": -0.12, "C16": -0.5, "C18": -0.1, "C20": -0.45, "C22": -0.24, "C24": -0.18, "C26": -0.49}, "work_function_eV": {"the_layer_alone": 3.75, "with_it": 3.68}, "to_the_nearest_spectators_Å": ["H23–H(l) 2.27", "H7–H(l) 2.59", "H27–H(l) 3.15"], "structure_Å": "Ru1 0.00 0.00 3.94; C2 0.05 1.16 5.73; H3 0.17 2.25 5.71; C4 -1.23 0.56 5.57; H5 -2.13 1.17 5.44; C6 -1.21 -0.87 5.43; H7 -2.15 -1.35 5.12; C8 -0.33 -1.71 6.35; H9 -0.24 -2.72 5.94; H10 -0.83 -1.82 7.33; C11 1.06 -1.06 6.51; H12 1.84 -1.75 6.16; H13 1.28 -0.86 7.58; C14 1.15 0.23 5.71; H15 2.16 0.67 5.64; C16 0.70 1.49 1.87; H17 1.13 2.37 2.37; C18 -0.65 1.18 2.37; H19 -1.34 2.03 2.51; C20 -1.26 -0.12 2.02; H21 -2.28 -0.31 2.37; C22 -0.31 -1.26 2.17; H23 -0.72 -2.26 2.32; C24 1.08 -1.03 2.22; H25 1.75 -1.88 2.39; C26 1.69 0.27 1.89; H27 2.60 0.46 2.49; Al(s) 0.42 2.10 -0.14; Al(s) -1.68 -0.01 -0.17; Al(s) 2.43 0.02 -0.12; H(l) 0.24 -3.87 3.59; H(l) -4.46 -1.51 3.96; H(l) 4.48 2.33 4.19"}, "notes": ["Ru(C6H6)(chd)* is bound differently on the clean face (no bond to the slab), so the two faces' values are of unlike states."], "run_times": ["a search for a fragment's layers with the learned potential PET-MAD (269 atoms): 10,760 s on 16 vCPUs (AMD EPYC).", "anneals by molecular dynamics, and relaxations with a learned potential, and not DFT (165 atoms): 103 s on one shared H100.", "relaxations with a learned potential, and not DFT, 2 runs (165 to 192 atoms): 2 to 6 s each on one shared H100.", "rev-vdW-DF2 relaxation of a slab in our DFT code, 9 runs (165 to 192 atoms): 365 to 1,528 s each on 16 vCPUs (AMD EPYC, Intel Xeon).", "rev-vdW-DF2 single point on a slab in our DFT code, with a search for lower electronic states, 3 runs (165 atoms): 113 to 759 s each on 16 vCPUs (AMD EPYC, Intel Xeon).", "a search for a fragment's poses with the learned potential PET-MAD (153 atoms): 1,210 s on 16 vCPUs (AMD EPYC).", "a search for a fragment's poses among spectators with the learned potential PET-MAD (192 atoms): 662 s on 16 vCPUs (AMD EPYC).", "r²SCAN+rVV10 single point on a slab in our DFT code, with a search for lower electronic states, 2 runs (165 to 192 atoms): 355 to 397 s each on 16 vCPUs (AMD EPYC, Intel Xeon).", "optB88-vdW single point on a slab in our DFT code, with a search for lower electronic states, 2 runs (165 to 192 atoms): 182 to 420 s each on 16 vCPUs (Intel Xeon).", "RPBE single point on a slab in our DFT code, with a search for lower electronic states, 2 runs (165 to 192 atoms): 84 to 195 s each on 16 vCPUs (AMD EPYC, Intel Xeon).", "a run of our DFT code that needed more memory (192 atoms): 638 s on 16 vCPUs (Intel Xeon).", "rev-vdW-DF2 single point on a slab in our DFT code, with a search for lower electronic states (192 atoms): 434 s on 32 vCPUs (Intel Xeon).", "rev-vdW-DF2 force constants of an adsorbate by finite differences in our DFT code, 5 runs (192 atoms): 1,357 to 3,197 s each on 16 vCPUs (AMD EPYC, Intel Xeon)."]}